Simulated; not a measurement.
{"formula": "Nb3VTe8", "space_group": "P-6m2", "property": "band gap", "method": {"name": "HSE06, without phonons or spin–orbit coupling", "program": "dft", "known_error": "In our tests HSE06 left no gap in two magnets that are measured to have one of about 1 eV or more."}, "notes": ["The calculation keeps the crystal's symmetry, so it could miss a gap that needs orbitals or charges to order, or atoms to pair.", "Spin–orbit coupling, which is left out, can open a gap in a partly filled 4d or 5d shell.", "The remaining notes are on the crystal's structure and ground state.", "r²SCAN+rVV10 can give a metal moments that are too large, or that the real one lacks, and can choose the wrong order."], "caution": "Some of these results are doubtful; see the notes after them.", "values": {"band_gap_eV": 0.0}, "structure": {"cell": {"a": 3.699, "c": 27.41}, "sites": [["Nb", "1a", 0, 0, 0], ["Nb", "2h", "1/3", "2/3", 0.2543], ["V", "1d", "1/3", "2/3", 0.5], ["Te", "2g", 0, 0, 0.4384], ["Te", "2h", "1/3", "2/3", 0.0665], ["Te", "2i", "2/3", "1/3", 0.1875], ["Te", "2i", "2/3", "1/3", 0.3204]], "relaxed_in": "r²SCAN+rVV10", "starting_structure": "a calculated one, made by putting other elements into a structure from the Materials Project or the Crystallography Open Database and relaxing it with the learned potential PET-OMat"}, "ground_state": {"method": "r²SCAN+rVV10", "program": "dft", "energy_above_hull_meV_per_atom": 38, "band_gap_eV": 0.0, "band_gap_with_spin_orbit_eV": 0.0, "magnetic_order": "ferromagnetic", "kind_of_order_is_decided_in_this_method": false}, "notes_on_the_results": {"notes": ["Neither spin has a gap at the Fermi level in HSE06.", "HSE06's state is the lower of two that were found with the d or f orbitals filled differently, by 1 meV per atom.", "The remaining notes are on the crystal's structure and ground state.", "The magnetic order is undecided, since the lowest states are too close to rank with confidence."]}, "run_times": {"this_property": ["HSE06 single point with band energies (12 atoms, 64 k-points, bands at 7 k-points, spin-polarised): 3.0 min on 16 vCPUs (AMD EPYC).", "PBEsol+U single point (12 atoms, 16 k-points, spin-polarised): 17 s on 4 vCPUs (AMD EPYC).", "PBEsol+U search for the lowest filling of the orbitals (12 atoms, 16 k-points, spin-polarised, light settings): 7.3 min on 4 vCPUs (AMD EPYC).", "PBEsol+U single point, 5 runs (12 atoms, 16 k-points, spin-polarised): 15 to 23 s each on 4 vCPUs (AMD EPYC), summing to 89 s.", "HSE06 single point with band energies (12 atoms, 64 k-points, bands at 7 k-points, spin-polarised): 16 min on 32 vCPUs (AMD EPYC).", "Together these used 10 vCPU-hours."]}}